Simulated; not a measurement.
{"material": "amorphous SiO₂/largely crystalline HfO₂ with an oxide layer of 75% Sn and 25% Al", "family": "dipole layers between amorphous silica and largely crystalline hafnia", "design": {"dopant": "Sn", "codopant": "Al", "share": 25}, "added_cations_1e14_per_cm2": {"Al": 1.81, "Sn": 5.44}, "method": "Learned potentials made this structure. NEP89 quenched the two films, and PET-MAD relaxed them, and then, with every mass set to 25 u, melted the middle of the stack at 5000 K, held it at 3200 K for 4.5 ps, cooled it to 1400 K in 9 ps and then to 100 K, and relaxed it. r²SCAN at 500 eV (PAW, Γ point, dipole correction) then relaxed it for up to 12 steps, towards 0.12 eV/Å. Atoms tagged 0 stayed where the potentials put them, and those tagged 2 moved as one body. The undoped stacks' and crystalline oxides' values were calculated beforehand in the DFT code, with the same PAW files. A threshold shift is the vacuum step of a blank, which is the same stack with a layer of HfO₂, less this stack's.", "check_against_measurements": "This method missed its check: for six elements, differences between mean shifts were 0.32 V off, where 0.25 was allowed and predicting no change gives 0.44. That supports a large change's direction, and not its size. The other quantities are unchecked. Measured with Al alone, in other stacks: +40 mV for each 10¹⁴/cm² (Suarez-Segovia et al., IEEE Electron Device Letters), and +0.12 V for 0.56 nm of its oxide (Zheng et al., IEEE Transactions on Electron Devices, 2022). No measured shift was compared for Sn.", "limits": "There is no silicon channel, gate metal or fixed charge, and the layer was put at the interface by hand. The potentials have no explicit long-range electrostatics. PET-MAD's energies favour large dipoles more than r²SCAN's do, so it probably exaggerates differences between layers. The slab's free faces can set its gap. The melt's height is fixed by an assumed volume for each oxide, which the added thickness mostly repeats.", "note": "This is one small glass. Its step scatters from glass to glass by 0.6 to 1.2 V, depending on the layer, so only the mean of many is a prediction. A state's shares are as the DFT code divides it among the atoms, and another division would give other shares.", "zero_of_the_shifts": "The blank only adds HfO₂ to HfO₂, which should shift nothing, yet its vacuum step lies 0.26 ± 0.05 V from that of the stack with no layer, for an unknown cause. So the zero of these shifts is unsure by about that much, and those from the blank were mostly more negative than the measured ones.", "threshold_shift_of_all_cells_V": {"mean": 0.015, "standard_error": 0.067, "cells": 117, "mean_from_the_stack_with_no_layer": 0.282}, "r2SCAN": {"vacuum_step_hafnia_less_silica_eV": -1.582, "slab_gap_eV": 3.003, "highest_filled_state_shares": {"Si": 0.0, "O": 0.96, "Hf": 0.04, "Sn": 0.0, "Al": 0.0}, "lowest_empty_state_shares": {"Si": 0.01, "O": 0.56, "Hf": 0.11, "Sn": 0.31, "Al": 0.0}, "threshold_shift_V": 0.621, "largest_force_left_eV_per_angstrom": 0.057, "dopants": {"Al": {"effective_coordination_number": 4.12, "oxygen_bond_angstrom": 1.782, "share_of_its_oxygens_on_Si": 0.33, "share_of_its_oxygens_on_Hf": 0.56}, "Sn": {"effective_coordination_number": 5.24, "oxygen_bond_angstrom": 2.049, "share_of_its_oxygens_on_Si": 0.22, "share_of_its_oxygens_on_Hf": 0.7}}, "Si_O_Si_bridges": 41, "oxygens_on_one_Si": 14, "O_O_bonds": 0}, "structure_from_the_learned_potentials": {"cell_angstrom": [10.5, 10.5, 29.0], "elements": "Si O Si O O Si Si O Si O O O O Si O Si O O O O Si O Si O O Si Si Si O O O O Si O O Si O O O Si O O O Si O Si O O O O O O O Si Si O O O O O O O Si Si Si O Si O O Si O O Hf Hf Hf Hf Hf O O O Hf Hf O Hf Hf O O O O O O Hf O O O O O O Hf Hf O Hf O O O O O O Hf O O O Hf O Hf O Hf Hf O O O O O Hf O Hf O O O O O Hf Hf O Hf Hf O O O O O O O O O O Sn O O O Sn O Al O Sn O O Al O Sn O O O O Sn O Sn", "tags": "11110010100100000000010111100001010100101010001010110011000111111111001122212222211122112112121211111212111212122212112122121212122112212111212211111111111111111111111", "positions_angstrom": [[7.533, 4.946, 8.943], [4.012, 1.676, 9.811], [0.161, 2.513, 10.995], [0.755, 4.02, 10.886], [0.617, 8.298, 5.731], [5.634, 7.336, 8.412], [8.135, 4.131, 11.526], [6.863, 6.361, 8.862], [8.87, 9.449, 10.883], [8.092, 10.269, 7.808], [0.619, 5.64, 5.867], [4.93, 7.682, 9.842], [3.835, 1.949, 5.241], [0.667, 4.243, 6.697], [4.625, 6.351, 7.586], [8.202, 0.136, 6.213], [4.425, 3.103, 7.483], [7.179, 9.641, 5.401], [0.771, 4.534, 8.296], [8.822, 2.155, 8.442], [4.677, 1.736, 8.321], [7.074, 4.15, 10.274], [8.435, 2.931, 7.075], [4.854, 9.866, 11.025], [8.546, 7.946, 10.328], [1.992, 4.885, 11.509], [3.648, 0.391, 10.752], [1.352, 7.004, 6.327], [7.817, 1.752, 6.09], [5.42, 7.312, 5.24], [9.778, 3.491, 6.375], [10.398, 9.667, 10.407], [3.579, 0.453, 5.884], [7.374, 3.949, 12.92], [2.006, 3.444, 6.264], [4.995, 8.269, 11.381], [9.753, 10.49, 5.733], [1.272, 7.04, 7.961], [3.857, 7.86, 12.518], [5.799, 8.831, 5.806], [6.414, 7.924, 12.057], [2.869, 7.014, 5.779], [3.379, 0.906, 12.305], [7.788, 0.97, 8.856], [6.238, 1.427, 8.645], [0.658, 9.84, 6.229], [9.043, 5.47, 9.133], [2.009, 0.063, 5.674], [0.363, 6.688, 10.243], [0.725, 9.852, 7.838], [8.0, 0.207, 10.274], [8.705, 9.464, 12.5], [3.978, 0.544, 7.462], [3.627, 3.347, 6.087], [1.126, 6.329, 14.169], [0.555, 1.55, 9.699], [5.976, 8.555, 7.399], [4.214, 4.76, 5.488], [7.401, 4.099, 7.598], [0.299, 5.154, 14.964], [8.834, 5.61, 11.66], [2.39, 10.178, 10.0], [9.284, 6.509, 10.374], [1.254, 5.896, 9.124], [9.11, 0.748, 15.27], [2.967, 3.858, 12.262], [0.892, 10.453, 9.415], [7.013, 6.547, 17.966], [4.566, 9.791, 5.323], [4.319, 6.324, 5.983], [0.821, 1.886, 12.316], [2.54, 5.571, 10.109], [6.849, 4.456, 22.228], [9.436, 2.703, 23.327], [4.186, 9.705, 23.32], [10.178, 5.258, 16.824], [9.438, 9.703, 23.325], [8.289, 0.956, 23.753], [5.44, 6.204, 21.744], [2.718, 6.205, 21.94], [1.602, 4.456, 22.231], [5.524, 6.242, 19.542], [0.404, 7.784, 14.424], [0.284, 2.81, 19.528], [9.435, 6.202, 23.326], [5.48, 4.459, 23.703], [8.006, 1.422, 16.273], [1.375, 4.407, 20.1], [0.229, 7.958, 23.693], [3.68, 6.384, 19.025], [0.164, 0.649, 15.805], [1.602, 7.956, 22.223], [5.279, 4.927, 17.676], [8.288, 4.456, 23.755], [8.933, 1.642, 13.975], [0.229, 4.451, 23.701], [9.54, 5.067, 18.948], [1.014, 0.995, 19.936], [0.042, 8.877, 15.994], [7.192, 2.586, 14.256], [2.452, 1.164, 17.484], [6.851, 7.951, 22.225], [8.839, 2.431, 19.125], [2.715, 2.708, 21.943], [6.74, 0.621, 20.07], [1.347, 6.049, 17.709], [2.992, 9.694, 15.078], [0.191, 2.698, 21.745], [1.63, 2.236, 16.207], [7.97, 6.202, 21.933], [6.738, 9.546, 18.011], [5.436, 2.714, 21.744], [6.852, 0.956, 22.225], [2.715, 9.706, 21.932], [0.451, 9.56, 19.487], [5.478, 0.957, 23.692], [7.628, 0.855, 18.272], [3.394, 5.978, 17.068], [8.289, 7.949, 23.753], [9.634, 7.827, 19.648], [7.964, 2.708, 21.938], [3.039, 7.96, 23.75], [6.424, 2.544, 18.1], [4.186, 2.707, 23.33], [1.575, 7.991, 20.122], [1.6, 0.956, 22.226], [8.765, 9.628, 15.195], [3.039, 0.954, 23.751], [2.75, 2.017, 14.519], [0.188, 9.707, 21.739], [5.48, 7.956, 23.696], [7.744, 4.062, 18.579], [6.63, 5.752, 16.001], [3.038, 4.459, 23.76], [4.187, 6.206, 23.329], [0.612, 6.277, 19.65], [5.438, 9.702, 21.737], [5.863, 1.433, 13.555], [6.474, 8.03, 20.055], [6.68, 4.67, 20.097], [0.194, 6.201, 21.746], [7.478, 7.044, 14.828], [0.229, 0.951, 23.699], [7.962, 9.703, 21.943], [9.078, 2.839, 11.209], [9.519, 7.407, 16.93], [4.884, 2.956, 16.884], [8.27, 4.562, 16.641], [3.072, 3.806, 16.69], [4.128, 9.863, 19.078], [3.374, 9.855, 17.287], [3.909, 7.984, 16.765], [2.409, 2.313, 12.8], [9.292, 10.044, 18.356], [8.141, 8.16, 18.382], [1.331, 9.207, 17.604], [2.477, 6.543, 15.062], [5.666, 9.703, 19.836], [0.392, 3.324, 17.424], [3.995, 7.874, 14.554], [4.77, 1.0, 16.292], [1.429, 5.939, 12.648], [5.55, 9.279, 14.421], [4.84, 6.198, 15.365], [7.358, 8.618, 13.653], [6.061, 3.756, 15.459], [4.311, 0.54, 14.298]]}, "structure_after_r2SCAN": {"cell_angstrom": [10.5, 10.5, 29.0], "elements": "Si O Si O O Si Si O Si O O O O Si O Si O O O O Si O Si O O Si Si Si O O O O Si O O Si O O O Si O O O Si O Si O O O O O O O Si Si O O O O O O O Si Si Si O Si O O Si O O Hf Hf Hf Hf Hf O O O Hf Hf O Hf Hf O O O O O O Hf O O O O O O Hf Hf O Hf O O O O O O Hf O O O Hf O Hf O Hf Hf O O O O O Hf O Hf O O O O O Hf Hf O Hf Hf O O O O O O O O O O Sn O O O Sn O Al O Sn O O Al O Sn O O O O Sn O Sn", "tags": "11110010100100000000010111100001010100101010001010110011000111111111001122212222211122112112121211111212111212122212112122121212122112212111212211111111111111111111111", "positions_angstrom": [[7.559, 4.961, 8.931], [4.011, 1.664, 9.805], [0.283, 2.522, 10.959], [0.948, 3.987, 10.804], [0.617, 8.298, 5.731], [5.634, 7.336, 8.412], [8.252, 4.176, 11.507], [6.863, 6.361, 8.862], [8.938, 9.437, 10.792], [8.092, 10.269, 7.808], [0.619, 5.64, 5.867], [4.86, 7.649, 9.786], [3.835, 1.949, 5.241], [0.667, 4.243, 6.697], [4.625, 6.351, 7.586], [8.202, 0.136, 6.213], [4.425, 3.103, 7.483], [7.179, 9.641, 5.401], [0.771, 4.534, 8.296], [8.822, 2.155, 8.442], [4.677, 1.736, 8.321], [7.162, 4.164, 10.285], [8.435, 2.931, 7.075], [4.972, 9.838, 10.905], [8.635, 7.964, 10.162], [2.245, 4.804, 11.34], [3.715, 0.303, 10.648], [1.352, 7.004, 6.327], [7.817, 1.752, 6.09], [5.42, 7.312, 5.24], [9.778, 3.491, 6.375], [10.478, 9.681, 10.404], [3.579, 0.453, 5.884], [7.547, 3.952, 12.931], [2.006, 3.444, 6.264], [5.039, 8.239, 11.282], [9.753, 10.49, 5.733], [1.272, 7.04, 7.961], [3.893, 7.879, 12.402], [5.799, 8.831, 5.806], [6.459, 7.811, 11.898], [2.869, 7.014, 5.779], [3.412, 0.754, 12.2], [7.788, 0.97, 8.856], [6.238, 1.427, 8.645], [0.658, 9.84, 6.229], [9.073, 5.489, 9.08], [2.009, 0.063, 5.674], [0.45, 6.642, 10.242], [0.725, 9.852, 7.838], [8.052, 0.216, 10.268], [8.771, 9.341, 12.394], [3.978, 0.544, 7.462], [3.627, 3.347, 6.087], [1.218, 6.259, 13.913], [0.646, 1.536, 9.68], [5.976, 8.555, 7.399], [4.214, 4.76, 5.488], [7.401, 4.099, 7.598], [0.41, 5.023, 14.622], [8.911, 5.674, 11.62], [2.462, 10.099, 9.904], [9.363, 6.529, 10.3], [1.316, 5.88, 9.089], [9.212, 0.569, 14.927], [3.233, 3.757, 12.042], [0.953, 10.438, 9.381], [7.066, 6.352, 17.572], [4.566, 9.791, 5.323], [4.319, 6.324, 5.983], [0.95, 1.932, 12.3], [2.682, 5.545, 9.946], [6.92, 4.271, 21.842], [9.507, 2.518, 22.94], [4.257, 9.52, 22.933], [10.216, 5.068, 16.454], [9.509, 9.517, 22.938], [8.36, 0.771, 23.366], [5.511, 6.019, 21.357], [2.789, 6.02, 21.553], [1.673, 4.271, 21.844], [5.605, 6.051, 19.173], [0.392, 7.66, 14.054], [0.361, 2.608, 19.159], [9.506, 6.016, 22.94], [5.551, 4.273, 23.316], [8.128, 1.312, 15.916], [1.422, 4.217, 19.723], [0.3, 7.773, 23.306], [3.744, 6.194, 18.718], [0.268, 0.489, 15.443], [1.673, 7.771, 21.836], [5.348, 4.729, 17.357], [8.359, 4.271, 23.368], [8.982, 1.395, 13.601], [0.3, 4.266, 23.314], [9.576, 4.892, 18.569], [1.082, 0.803, 19.572], [0.142, 8.713, 15.68], [7.282, 2.379, 14.023], [2.518, 1.023, 17.189], [6.922, 7.766, 21.838], [8.921, 2.216, 18.746], [2.786, 2.523, 21.556], [6.846, 0.422, 19.696], [1.387, 5.839, 17.374], [3.074, 9.571, 14.861], [0.262, 2.513, 21.358], [1.694, 2.066, 15.9], [8.041, 6.017, 21.546], [6.8, 9.358, 17.633], [5.507, 2.529, 21.357], [6.923, 0.771, 21.838], [2.786, 9.521, 21.545], [0.491, 9.372, 19.132], [5.549, 0.772, 23.305], [7.688, 0.665, 17.894], [3.414, 5.805, 16.792], [8.36, 7.763, 23.366], [9.665, 7.652, 19.271], [8.036, 2.522, 21.552], [3.11, 7.774, 23.363], [6.478, 2.341, 17.773], [4.257, 2.522, 22.943], [1.612, 7.801, 19.737], [1.671, 0.77, 21.839], [8.825, 9.46, 14.992], [3.11, 0.769, 23.364], [2.98, 1.954, 14.341], [0.259, 9.522, 21.352], [5.551, 7.771, 23.309], [7.816, 3.851, 18.213], [6.642, 5.496, 15.63], [3.109, 4.274, 23.373], [4.258, 6.021, 22.942], [0.635, 6.085, 19.285], [5.509, 9.516, 21.35], [5.961, 1.258, 13.252], [6.562, 7.842, 19.668], [6.767, 4.482, 19.723], [0.266, 6.016, 21.359], [7.54, 6.859, 14.59], [0.3, 0.766, 23.312], [8.033, 9.518, 21.556], [9.221, 2.913, 11.17], [9.62, 7.209, 16.574], [4.893, 2.77, 16.622], [8.319, 4.338, 16.263], [3.104, 3.66, 16.459], [4.205, 9.742, 18.786], [3.453, 9.703, 17.006], [4.078, 7.829, 16.535], [2.599, 2.268, 12.641], [9.373, 9.846, 17.936], [8.199, 7.962, 17.964], [1.429, 9.039, 17.273], [2.453, 6.587, 14.939], [5.765, 9.512, 19.464], [0.431, 3.147, 17.059], [4.089, 7.757, 14.395], [4.894, 0.813, 16.059], [1.762, 5.876, 12.474], [5.653, 9.15, 14.261], [4.837, 5.982, 15.028], [7.429, 8.463, 13.49], [6.035, 3.498, 15.164], [4.426, 0.388, 14.07]]}, "run_times": ["melt and quench of 2 cells with the learned potential PET-MAD, 64 runs (167 atoms): 3,048 to 6,376 s each on 4 vCPUs (AMD EPYC, Intel Xeon).", "r²SCAN relaxation, 128 runs (167 atoms): 121 to 1,069 s each on 16 vCPUs (AMD EPYC, Intel Xeon).", "HSE06 single point, 2 runs (167 atoms): 649 to 962 s each on 16 vCPUs (Intel Xeon)."]}